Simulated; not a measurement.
{"formula": "WO3", "space_group": "Pm-3m", "property": "band gap", "method": {"name": "HSE06, without phonons or spin–orbit coupling, but for the values that name the coupling", "program": "dft", "known_error": "In our tests on 150 semiconductors to which it gave 1 to 4 eV, HSE06 missed the measured gap by 0.3 eV on average, and was up to about 1 eV too narrow in ionic ones."}, "notes": ["The change that spin–orbit coupling makes to the gap is from HSE06 made self-consistent with it.", "In our tests on 16 gaps under 4 eV, HSE06 with the coupling was 0.2 eV narrower than measured on average, and it can be 1 eV narrower in an ionic crystal."], "caution": "The crystal's structure or ground state is in some doubt; see the notes after the results.", "values": {"band_gap_eV": 1.71, "gap_type": "indirect", "valence_top_at": "R", "conduction_bottom_at": "Γ", "least_direct_gap_eV": 2.81, "least_direct_gap_at": "Γ", "band_gap_with_spin_orbit_eV": 1.52, "least_direct_gap_with_spin_orbit_eV": 2.52}, "measured": ["Measured on WO3 (P21/c): band gap 2.8 eV (n-type).", "Measured on WO3 (monoclinic, P21/c): band gap 2.8 eV.", "Measured on WO3 (P21/c): band gap 2.6 eV (n-type).", "Measured on WO3 (P21/c): smallest direct gap 3.5 eV (direct optical gap, photoelectrochemical)."], "structure": {"cell": {"a": 3.796}, "sites": [["W", "1a", 0, 0, 0], ["O", "3d", 0.5, 0, 0]], "relaxed_in": "r²SCAN", "starting_structure": "a calculated one from the Materials Project"}, "ground_state": {"method": "r²SCAN", "program": "dft", "energy_above_hull_meV_per_atom": 45, "band_gap_eV": 0.94, "band_gap_with_spin_orbit_eV": 0.75, "magnetic_order": "none"}, "notes_on_the_results": {"notes": ["The remaining notes are on the crystal's structure and ground state.", "The crystal lies 45 meV per atom above another structure of this formula, a measured one (COD 2106293) in space group P-1."]}, "run_times": {"this_property": ["HSE06 single point, 2 runs (4 atoms): 4 s (54 k-points) and 6 s (256 k-points) on 16 vCPUs (AMD EPYC).", "HSE06+SOC single point (4 atoms, 54 k-points): 7 s on 16 vCPUs (AMD EPYC).", "Together these used 4.5 vCPU-minutes."]}}